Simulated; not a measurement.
{"formula": "Y2Ir5InB2", "space_group": "P4/mbm", "property": "plasma frequency and Fermi velocity", "method": {"name": "r²SCAN", "program": "The DFT code and BoltzTraP2 26.3.1", "known_error": "In our tests on 28 metals, its plasma frequencies missed the measured ones by 13% in the median and were mostly too high, most of all in the magnets Fe and FeSn, at 1.7 and 2.6 times the measured."}, "notes": ["BoltzTraP2 interpolated the bands from 1215 irreducible k-points. The sums over the Fermi surface are at 300 K, without spin–orbit coupling. The plasma frequency is Drude's, unscreened. All electrons are taken to have one mean free path λ, which isn't calculated. Correlations that make electrons heavier are left out."], "values": {"plasma_frequency_eV": 2.22, "rms_fermi_velocity_1e5_m_per_s": 3.46, "resistivity_times_mean_free_path_1e-16_ohm_m2": 37.5, "lowest_plasma_frequency_eV": 1.88, "highest_plasma_frequency_eV": 2.77, "resistivity_times_mean_free_path_along_best_axis_1e-16_ohm_m2": 22.6, "resistivity_times_mean_free_path_along_worst_axis_1e-16_ohm_m2": 55.9}, "structure": {"cell": {"a": 9.712, "c": 3.183}, "sites": [["Y", "4g", 0.1775, 0.6775, 0], ["Ir", "2c", 0, 0.5, 0.5], ["Ir", "8j", 0.0694, 0.2274, 0.5], ["In", "2a", 0, 0, 0], ["B", "4g", 0.3799, 0.8799, 0]], "relaxed_in": "r²SCAN", "starting_structure": "a calculated one from the Alexandria database"}, "ground_state": {"method": "r²SCAN", "program": "dft", "energy_above_hull_meV_per_atom": 0, "magnetic_order": "none"}, "notes_on_the_results": {"notes": ["The plasma frequency is 1.88 eV in the ab plane and 2.77 along c, with a root mean square of 2.22. On their own k-mesh, these sums have 0.24 states per eV and atom at the Fermi level.", "The resistivity times λ is 55.9 × 10⁻¹⁶ Ω m² in the ab plane and 22.6 along c, with a harmonic mean of 37.5."]}, "run_times": {"this_property": ["r²SCAN single point with band energies, 10 runs (20 atoms, 144 k-points): from 9 s (bands at 42 k-points) to 77 s (bands at 607 k-points) on 16 vCPUs, summing to 5.6 min.", "BoltzTraP2, band interpolation and Boltzmann transport, 5 runs (20 atoms, 11 bands): from 4 s (42 irreducible k-points) to 19 s (1,215 irreducible k-points) on 4 vCPUs (AMD EPYC), summing to 41 s.", "Together these used 92 vCPU-minutes."]}}